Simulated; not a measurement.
{"material": "amorphous Sb₃₃Ge₅Te₆₂", "family": "selector and phase-change alloys", "design": {"base": "Te", "second": "Ge", "second_percent": 5, "third": "Sb", "third_percent": 33, "fourth": null, "fourth_percent": 0}, "nominal_atomic_percent": {"Ge": 5.0, "Sb": 33.0, "Te": 62.0}, "method": "One cell of this glass, which learned potentials quenched from the melt and DFT then relaxed. One cell's values scatter about the glass's. The melts were cooled under a load, which was chosen to bring six trial glasses near their measured densities. So fast a quench leaves more disorder than a real glass has, and the composition may really crystallise or unmix. VASP then calculated the cells in r²SCAN+rVV10 at one k-point, without spin. A cell counts as relaxed if no force is over 0.15 eV/Å. A learned potential proposes how the ions follow a strain or a field, and directions in which it slides are pinned. That can leave one cell's modulus a fifth too high. The moduli are Voigt's averages, an upper bound. Neighbours are counted within 0.4 Å of the sum of their covalent radii but not across four-membered rings, and their means are over the atoms. The mean bond length averages each kind of bond's median. The formation energy is from the elements' crystals and molecules, whose runs had their own cutoff and k-meshes, with no correction. The electrons' responses are plain r²SCAN's. The spectrum is of independent electrons on a finer mesh, with the empty bands raised by HSE06's shift. Tauc's line is fitted where α is 100,000 to 400,000 per cm. The index is at 1550 nm, from that spectrum alone. The index leaves out the defects' absorption, below the Tauc gap or under 0.25 eV in r²SCAN. A nearly gapless cell's index can be a fifth from the others'.", "check_against_measurements": {"summary": "Against measurements on chalcogenide films and glasses, this method's mean error, and its root-mean-square error in a change, were: density 3% low and 4% (32 cases, and 1 with no value); Young's modulus 14% low and 20% (32 cases); index 7% high and 11% (18 cases); dielectric constant κ 4% high and 24% (8 cases, and 2 with no value); Tauc gap 22% low and 29% (27 cases). Over amorphous materials of all sorts, they were 1% high and 2% for 50 bond lengths, and 1% high and 13% for 53 coordination numbers. Between like materials the Tauc gap did no better than predicting no change. There were too few cases to judge dielectric constant κ. No formation energy or thermal conductivity was compared.", "properties": {"density": {"bar": "met", "least_change_taken_as_resolved": "10%"}, "Young's modulus": {"bar": "missed, with an error in a change of 20%, against a bar of 13% and 44% for predicting no change", "least_change_taken_as_resolved": "22%"}, "refractive index": {"bar": "missed, with an error in a change of 11%, against a bar of 3.5% and 22% for predicting no change", "least_change_taken_as_resolved": "13%"}, "mean bond length": {"bar": "missed, with an error in a change of 2.7% among films, against a bar of 2% and 22% for predicting no change", "least_change_taken_as_resolved": "4%"}, "mean coordination number": {"bar": "missed, with an error in a change of 13% (15% among films), against a bar of 10% and 69% for predicting no change", "least_change_taken_as_resolved": "17%"}}, "failed": {"Tauc gap, between like materials": "an error in a change of 29%, against a bar of 9% and 24% for predicting no change"}}, "atoms_in_the_cell": {"Ge": 5, "Sb": 32, "Te": 61}, "density_g_per_cm3": 5.795, "youngs_modulus_gpa": 20.685, "mean_coordination": 2.551, "mean_bond_length_angstrom": 2.859, "formation_energy_ev_per_atom": 0.011, "bulk_modulus_gpa": 16.876, "shear_modulus_gpa": 7.982, "failures": [], "structure_from_the_learned_potential": {"cubic_cell_side_angstrom": 14.867, "positions_angstrom": {"Ge": [[13.838, 11.584, 4.862], [14.086, 8.873, 1.411], [12.404, 4.085, 1.41], [13.973, 14.843, 10.674], [13.599, 7.282, 7.331]], "Sb": [[10.846, 13.796, 7.618], [6.878, 4.726, 11.376], [8.614, 0.518, 0.613], [9.689, 4.816, 6.272], [11.824, 6.356, 13.466], [1.529, 1.13, 1.114], [10.846, 5.802, 9.759], [0.072, 3.497, 9.961], [0.759, 7.361, 12.379], [3.309, 8.196, 8.354], [7.454, 5.801, 2.932], [6.055, 1.644, 8.257], [11.413, 12.678, 1.581], [2.718, 11.865, 6.258], [12.739, 4.387, 4.127], [2.997, 14.17, 2.92], [7.541, 2.028, 4.418], [10.08, 11.724, 4.005], [3.159, 4.841, 14.083], [5.733, 0.127, 1.143], [7.741, 11.384, 0.569], [2.519, 14.653, 12.085], [5.934, 14.071, 5.788], [1.989, 10.794, 14.121], [1.889, 5.422, 5.315], [6.474, 0.442, 12.188], [6.797, 8.663, 10.322], [13.066, 11.275, 10.769], [6.585, 9.538, 6.187], [9.965, 1.634, 10.618], [10.836, 9.655, 7.56], [5.414, 9.013, 2.013]], "Te": [[1.66, 1.984, 8.074], [13.169, 7.727, 10.093], [4.21, 1.591, 14.08], [2.323, 10.575, 2.071], [10.304, 2.286, 5.112], [4.446, 7.806, 5.658], [8.554, 2.455, 12.986], [13.927, 0.556, 2.505], [4.296, 1.215, 4.594], [8.585, 7.816, 7.59], [14.15, 5.459, 0.019], [11.843, 9.563, 4.762], [4.817, 12.687, 11.902], [4.991, 12.416, 14.696], [8.295, 11.179, 11.098], [5.619, 6.194, 9.198], [4.407, 14.123, 8.226], [10.165, 4.889, 0.323], [8.764, 13.195, 13.499], [6.728, 4.772, 5.446], [11.731, 13.864, 4.898], [14.438, 6.687, 4.12], [8.709, 3.601, 9.023], [2.27, 9.358, 11.015], [1.056, 13.863, 5.061], [0.955, 13.462, 14.144], [10.617, 10.631, 14.676], [4.843, 8.881, 12.505], [0.829, 2.838, 4.888], [3.802, 3.678, 7.587], [5.114, 10.5, 8.727], [10.536, 6.216, 3.972], [10.628, 9.695, 10.86], [7.948, 14.589, 9.718], [4.828, 2.233, 10.72], [7.896, 8.849, 3.506], [13.055, 12.075, 7.994], [4.964, 11.803, 4.419], [0.987, 13.151, 10.064], [0.829, 9.771, 7.801], [0.132, 1.775, 12.305], [13.978, 11.596, 2.105], [14.202, 9.801, 13.704], [2.473, 5.123, 11.339], [12.474, 4.71, 7.427], [8.838, 6.794, 11.921], [1.554, 3.76, 2.305], [12.247, 1.605, 0.624], [11.996, 13.652, 11.867], [7.09, 3.027, 1.817], [1.055, 5.991, 7.974], [11.408, 8.355, 1.163], [5.928, 5.385, 14.021], [13.159, 1.434, 8.687], [1.208, 9.742, 4.967], [4.649, 6.332, 2.325], [8.006, 14.033, 3.194], [2.368, 7.492, 14.781], [8.925, 11.726, 7.253], [12.077, 4.083, 11.604], [7.12, 8.689, 14.499]]}}, "structure_relaxed_by_dft": {"cubic_cell_side_angstrom": 15.112, "positions_angstrom": {"Ge": [[14.107, 11.925, 4.939], [14.719, 9.159, 1.393], [12.339, 4.129, 1.358], [14.212, 0.001, 10.733], [13.824, 7.318, 7.092]], "Sb": [[11.137, 13.934, 8.005], [7.133, 4.916, 11.587], [8.183, 0.309, 0.916], [9.88, 4.996, 6.574], [12.048, 6.675, 13.823], [1.059, 1.339, 1.309], [11.196, 6.135, 9.878], [15.064, 3.623, 10.164], [0.798, 7.421, 12.444], [3.322, 8.28, 8.439], [8.329, 6.047, 2.99], [6.32, 1.518, 8.433], [11.713, 12.898, 1.693], [2.707, 12.177, 6.296], [13.161, 4.262, 4.028], [2.548, 14.512, 2.968], [7.773, 2.174, 4.656], [10.413, 12.059, 4.175], [2.831, 4.74, 14.359], [5.297, 14.718, 1.064], [7.846, 11.291, 0.647], [2.527, 14.91, 12.159], [5.813, 14.512, 5.57], [2.103, 11.104, 14.218], [2.083, 5.268, 5.707], [6.576, 0.539, 12.384], [7.109, 8.748, 10.441], [13.382, 11.486, 10.945], [6.716, 9.798, 6.174], [10.096, 1.844, 10.77], [11.009, 9.824, 7.629], [5.354, 8.837, 2.393]], "Te": [[1.724, 2.135, 8.341], [13.39, 8.003, 10.169], [4.392, 1.421, 14.246], [2.417, 10.626, 1.856], [10.373, 2.32, 5.744], [4.639, 8.073, 5.255], [8.747, 2.476, 13.175], [13.69, 0.616, 2.507], [4.257, 1.345, 4.13], [8.628, 8.064, 7.478], [14.244, 5.41, 0.05], [12.121, 9.84, 4.914], [4.814, 13.006, 11.799], [5.09, 12.342, 14.525], [8.699, 11.577, 11.387], [5.787, 6.398, 9.437], [4.467, 14.455, 8.131], [10.178, 5.175, 0.219], [8.896, 13.056, 13.736], [7.024, 4.945, 5.353], [11.961, 14.175, 5.229], [14.646, 6.693, 4.341], [8.64, 3.854, 9.368], [2.425, 9.316, 10.982], [0.963, 14.268, 5.359], [1.087, 13.746, 14.332], [10.788, 10.651, 0.12], [5.218, 8.953, 12.684], [0.747, 2.792, 5.5], [3.881, 3.781, 7.681], [5.248, 10.506, 8.611], [10.914, 6.317, 4.28], [10.98, 9.919, 11.172], [8.188, 14.912, 9.831], [5.022, 2.34, 10.805], [8.134, 8.935, 3.296], [13.269, 12.091, 8.129], [4.777, 12.232, 4.284], [1.0, 13.416, 10.137], [0.977, 9.962, 8.002], [15.097, 1.781, 12.429], [14.342, 11.868, 2.14], [14.594, 9.877, 13.88], [2.465, 5.034, 11.573], [12.704, 4.824, 7.602], [9.038, 7.015, 12.066], [0.892, 3.84, 2.692], [12.018, 1.647, 0.569], [12.159, 13.887, 11.806], [7.964, 2.953, 1.962], [0.954, 6.168, 8.15], [11.934, 8.464, 1.354], [5.649, 5.171, 14.699], [13.451, 1.439, 8.721], [1.165, 10.044, 5.135], [5.083, 5.998, 2.187], [8.213, 14.259, 3.451], [2.306, 7.463, 14.879], [9.127, 11.936, 7.555], [12.175, 4.37, 11.826], [7.102, 8.716, 14.787]]}}, "run_times": ["melt and quench on a learned NEP in LAMMPS, and an anneal on PET-MAD-S 1.6, 6 runs (98 to 102 atoms): 920 to 996 s each on 4 vCPUs (Intel Xeon).", "r²SCAN+rVV10 relaxation in VASP, 6 runs (98 to 102 atoms): 583 to 1,821 s each on 16 vCPUs (AMD EPYC, Intel Xeon).", "r²SCAN response to a field in VASP, 3 runs (98 to 102 atoms): 1,963 to 6,406 s each on 16 vCPUs (AMD EPYC, Intel Xeon).", "r²SCAN+rVV10 force constants in VASP, 3 runs (98 to 102 atoms): 505 to 603 s each on 16 vCPUs (AMD EPYC, Intel Xeon).", "r²SCAN+rVV10 elastic constants in VASP, 6 runs (98 to 102 atoms): 1,008 to 2,151 s each on 16 vCPUs (AMD EPYC, Intel Xeon).", "HSE06 levels in VASP, 4 runs (98 to 102 atoms): 163 to 291 s each on 16 vCPUs (AMD EPYC, Intel Xeon).", "r²SCAN optical spectrum in VASP, 4 runs (98 to 102 atoms): 449 to 833 s each on 16 vCPUs (AMD EPYC, Intel Xeon).", "r²SCAN response to a field in VASP, with no result: 172 s on 16 vCPUs (Intel Xeon)."]}